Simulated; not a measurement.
{"title": "Selective deposition: binding and first reactions of PhNMe₂ [N,N-dimethylaniline] on bare Mo(110)", "notation": "A star marks what is bound to the surface.", "series": [{"series": "Selective deposition: PhNMe₂ [N,N-dimethylaniline] on each surface", "what_changes": "the surface"}, {"series": "Selective deposition: each inhibitor on bare Mo(110)", "what_changes": "the inhibitor"}], "method": {"slab": "The slab was cut from the bulk crystal, with 4 atomic layers. The lowest 2 are held at the bulk's places. For this record DFT relaxed all but the 32 held atoms of the slab's 64 (Mo₆₄), in a periodic cell of 10.89 by 10.89 Å at 109° (1.12 nm²) that is 27.5 Å high.", "dft": "Plane-wave PAW DFT, with a cutoff of 510 eV (around which the plane waves fade out), a 3×3 mesh of k-points centred on Γ, Gaussian smearing of 0.2 eV and a dipole correction. Each gas is one molecule in a box, at the same cutoff. Structures were converged on r²SCAN+rVV10's own forces, to 0.03 eV/Å unless a doubt says otherwise, by our optimiser, in which a learned potential only chooses the next point. Each energy is then a single point with a search for lower electronic states, magnetic ones included. The values in optB88-vdW, rev-vdW-DF2 and RPBE are such single points on r²SCAN+rVV10's structures, and not those methods' own minima or saddles. RPBE has no dispersion term, so can put a state that dispersion binds, as it does a large adsorbed molecule, far too high.", "search_for_poses": "Poses of the whole molecule were proposed by the learned potential PET-MAD-S 1.6.0 and another learned potential, from 240 starts and by brief heating. DFT relaxed 6 of the lowest. The bound state is the lowest that stayed whole, of those and of the reactions' own starts, and a lower one may exist.", "search_for_reactions": "The sorts of reaction were chosen by rule, from the molecule's groups and the face's sites. Each was searched with the potential PET-MAD (PET-MAD-S 1.6, learned from r²SCAN without spin), with D3(BJ) added, from many docked starts at a few sites of each kind and from the lowest poses, by climbing from half-made bonds and by driving them. DFT followed the likeliest paths of the likeliest sorts, going by their tops and by how firmly their products are held. A product is its own path's, and a lower one may lie at another site. A saddle has a negative curvature in DFT, and was followed down on both sides. No barrier was searched for between the gas, the bound state and a path's own start. A lower path, or another reaction altogether, may exist.", "warnings": "The optimiser's points go through the program's interface for dynamics, which can warn of a trajectory's energy whenever the search jumps to an unrelated structure. A real change of electronic state at a given structure shows against its single point, and is then listed as a doubt.", "states": "All of these are r²SCAN+rVV10's, unless a key names another method. An atom's number is its place in the cell, and a bonded neighbour is any atom within about 1.3 times the sum of the covalent radii, which at a saddle can be a mere contact. Energies count from the surface before the step, with any arriving gas far away. An imaginary wavenumber is from DFT's curvature along a direction that the optimiser's model gave, so its size is a lower limit. Where a molecule has no bound empty level, its LUMO is a state of its box. A d band's centre is taken from 10 eV below the Fermi level to 5 eV above. The dipole is the whole cell's, and is positive where its positive end is on top. Lists of vibrations hold the other atoms still, and so can give a smaller imaginary one. Positions are those of the molecule and the atoms that hold it, with the vacuum along +z."}, "known_errors": ["This method's transition states missed our check against measurements: r²SCAN+rVV10 put 18 of 19, mostly of small molecules on silicon and metals, lower against the gas than experiments do, and was off by 0.38 eV on average (76% of their mean size, or 3.7 decades in a rate at 250 °C), and rev-vdW-DF2 by 0.30 eV (59%). A second check judged r²SCAN+rVV10's mean errors by pass marks that we fixed beforehand. Its measurements are mostly of small molecules, and its desorptions mostly of weakly bound ones, near 200 K. The 55 free-energy barriers to desorption from metals were 22% off, mostly too high, which passes, but is no better than guessing one value for all (rev-vdW-DF2 was 30% off, mostly too low, and misses). Without Au and Ag r²SCAN+rVV10's error is 32%, which would miss. The 31 on bare oxides and graphite were 18% off, which passes (rev-vdW-DF2 was 29% off, and misses). The 20 prefactors of desorption were 1.5 decades off, mostly too high, which only just passes, but is no better than guessing one value for all. The 16 free-energy barriers to a first reaction on metals were 26% off, mostly too low, which misses (rev-vdW-DF2 was 26% off, mostly too low, and misses). The 14 free-energy barriers to a layer's decomposition on metals were 51% off, mostly too high, which misses, and is no better than guessing one value for all (rev-vdW-DF2 was 50% off, and misses). The worst was four times too high, in a perfect layer that left its fragments no free site, and 3 more layers gave no value. The 10 chances that a precursor reacts at a collision were 4.2 decades off, too high in 8, which misses, and is no better than guessing one value for all (rev-vdW-DF2 was 4.0 decades off, too high in 8, and misses). About half of those references are our estimates from the dose that saturates a face, whereas the calculation is for its best site. The 12 chances that H₂ or CH₄ reacts at a collision with a metal were 1.6 decades off, too high in 12, which passes (rev-vdW-DF2 was 1.0 decades off, too high in 10, and passes). The 43 full layers' densities were 27% off, which misses. On metals the outcome was right for 42 of 43 molecules that react on heating, and 18 of 27 that leave whole, which misses. Another 5 of its slowest cases hadn't ended. No rate was checked for a precursor of Mo, Ru or Hf, on a native oxide, or for any precursor on a layer.", "In r²SCAN+rVV10, 39 bound states moved by 0.02 eV on average (1% of the binding), and by 0.2 eV at most. The tops of 34 fastest reactions moved by 0.11 eV (11% of the barrier): four were lower by 0.1 to 0.5 eV, and three were higher, the worst by 0.8 and 1.2 eV. Once a slower reaction's top fell by 0.5 eV, which made it the fastest. Both searches share their potentials and their rules for sites, so they can miss the same path.", "Outside the rates, energies are electronic ones, extrapolated to no smearing, with no zero-point, thermal or entropy terms and no spin–orbit coupling. They hold for this slab and coverage, and the slab's size wasn't varied for this case.", "The face is one ideal slab, without steps, defects or impurities other than any that its description names, and it carries one such molecule in each cell.", "These are calculated steps on ideal slabs, and no forecast of whether or where a film grows, even where the methods agree. A rule that we built on such steps called 22 of 50 published cases of selective deposition rightly (44%), where always saying “no selectivity” gets 25."], "binding": {"value": {"quantity": "adsorption energy, which is negative where it binds. With its sign turned it's the barrier to desorption, if none lies in the way of adsorption", "eV": {"r²SCAN+rVV10": -3.58, "optB88-vdW": -3.03, "rev-vdW-DF2": -3.22, "RPBE": -0.96}, "agreement": "The slab's 3 methods with dispersion agree on the sign, and span 0.55 eV, or 15% of r²SCAN+rVV10's value. RPBE, without dispersion, has the same sign as r²SCAN+rVV10."}, "relaxed_poses_above_the_lowest_in_r²SCAN+rVV10_eV": "0.00, 0.00, 0.13, 0.39, 0.41, 0.70. These are the relaxations' own energies, before any search for a lower magnetic state.", "held_by": "9 bonds between its C and the face's Mo and 1 bond between its N and the face's Mo", "shortest_distances_Å": {"its C to the face's Mo": 2.2, "its N to the face's Mo": 2.35}, "its_most_stretched_bond": "C–C, by 6%", "states": {"the surface alone": {"bonded_neighbours_Å": {"Mo52": "10 Mo at 2.65 to 3.14", "Mo64": "10 Mo at 2.65 to 3.15"}, "bader_charges_e": {"Mo52": -0.07, "Mo64": -0.07}, "work_function_eV": 4.74, "d_band_centres_from_the_fermi_level_eV": {"Mo52": -0.34, "Mo64": -0.34}, "dipole_e_Å": 0.08}, "the free molecule": {"bonded_neighbours_Å": {"N66": "C68 1.38, C67 1.45, C65 1.45", "C69": "H80 1.08, C70 1.39, C68 1.41", "C73": "H84 1.08, C72 1.39, C68 1.41"}, "bader_charges_e": {"N66": -1.19, "C69": -0.03, "C73": -0.03}, "homo_lumo_gap_eV": {"r²SCAN+rVV10": 4.02}}, "the bound molecule": {"bonded_neighbours_Å": {"Mo52": "C73 2.20, C72 2.53, C68 2.54, 10 Mo at 2.70 to 3.16", "Mo64": "C69 2.21, C70 2.59, 10 Mo at 2.70 to 3.20", "N66": "C68 1.46, C65 1.48, C67 1.48, Mo49 2.35", "C69": "H80 1.08, C70 1.45, C68 1.46, Mo64 2.21", "C73": "H84 1.08, C68 1.43, C72 1.46, Mo52 2.20"}, "bader_charges_e": {"Mo52": 0.28, "Mo64": 0.27, "N66": -1.09, "C69": -0.2, "C73": -0.19, "sum over the atoms from the gas": -1.02}, "work_function_eV": 3.41, "dipole_e_Å": 0.88}}, "vibrations": {"method": "r²SCAN+rVV10, harmonic, with imaginary wavenumbers written as negative", "moving_atoms": "C8H11N", "zero_point_energy_less_the_reactants_eV": -0.08, "wavenumbers_per_cm": [3188, 3188, 3156, 3122, 3117, 3114, 3053, 3051, 2974, 2969, 2879, 1497, 1477, 1467, 1459, 1447, 1425, 1412, 1393, 1378, 1353, 1302, 1268, 1256, 1176, 1166, 1135, 1102, 1097, 1077, 1021, 1000, 979, 929, 895, 884, 861, 723, 702, 655, 643, 603, 560, 540, 510, 492, 470, 447, 426, 362, 355, 276, 269, 252, 232, 193, 179, 142, 101, 70]}, "positions_Å": "Mo49 3.60 5.12 12.70; Mo51 5.51 -0.03 12.60; Mo52 4.55 2.55 12.63; Mo63 2.71 0.03 12.68; Mo64 1.76 2.58 12.70; C65 2.42 5.27 15.72; N66 3.54 4.63 15.00; C67 4.78 5.02 15.70; C68 3.38 3.20 14.80; C69 2.05 2.60 14.88; C70 1.93 1.16 14.86; C71 3.07 0.30 14.85; C72 4.36 0.93 14.57; C73 4.54 2.35 14.82; H74 1.47 5.12 15.19; H75 2.60 6.35 15.73; H76 2.34 4.88 16.74; H77 4.79 4.61 16.72; H78 4.83 6.10 15.73; H79 5.66 4.66 15.16; H80 1.26 3.14 15.38; H81 0.99 0.76 15.22; H82 3.03 -0.66 15.34; H83 5.24 0.31 14.84; H84 5.46 2.68 15.29"}, "reactions": [{"sort": "scission of one of its C–H bonds", "equation": "PhNMe₂ → C₈H₁₀N* + H*, by C–H scission", "reacting_bonds": {"where_the_path's_search_began": "at a C bonded to three H and one N, with the molecule's H brought to a Mo atom bonded to ten Mo, and its C to a Mo atom bonded to ten Mo", "bonds_to_break": ["C65–H74"], "pairs_that_the_search_drew_together": ["H74–Mo52", "C65–Mo64"]}, "outcome": "One saddle was found on the path.", "values": [{"quantity": "barrier, from the bound molecule to the highest saddle", "eV": {"r²SCAN+rVV10": 0.87, "optB88-vdW": 1.0, "rev-vdW-DF2": 0.88, "RPBE": 1.01}, "agreement": "The slab's 3 methods with dispersion span 0.13 eV, or 15% of r²SCAN+rVV10's value."}, {"quantity": "energy of the highest saddle, from the reactants apart", "eV": {"r²SCAN+rVV10": -2.71, "optB88-vdW": -2.04, "rev-vdW-DF2": -2.34, "RPBE": 0.05}, "agreement": "The slab's 3 methods with dispersion agree on the sign, and span 0.67 eV, or 25% of r²SCAN+rVV10's value. RPBE, without dispersion, has the opposite sign to r²SCAN+rVV10."}, {"quantity": "reaction energy with all the products on the surface, from the reactants apart", "eV": {"r²SCAN+rVV10": -4.28, "optB88-vdW": -3.53, "rev-vdW-DF2": -3.83, "RPBE": -1.38}, "agreement": "The slab's 3 methods with dispersion agree on the sign, and span 0.75 eV, or 18% of r²SCAN+rVV10's value. RPBE, without dispersion, has the same sign as r²SCAN+rVV10."}], "states": [{"state": "the path's start", "is": "a minimum", "energy_eV": -3.57, "lengths_Å": {"C65–H74": 1.09, "H74–Mo52": 2.7, "C65–Mo64": 3.24}, "bonded_neighbours_Å": {"Mo52": "10 Mo at 2.63 to 3.16", "Mo64": "N66 2.35, 10 Mo at 2.72 to 3.18", "C65": "H75 1.09, H74 1.09, H76 1.10, N66 1.48", "H74": "C65 1.09"}, "bader_charges_e": {"Mo52": -0.06, "Mo64": 0.19, "C65": 0.34, "H74": 0.01, "sum over the atoms from the gas": -1.02}, "work_function_eV": 3.41, "dipole_e_Å": 0.88, "other_bonds_since_the_reactants": "Mo49–C72, Mo49–C73, Mo50–C70, Mo50–C71, Mo50–C72, Mo61–C68, Mo61–C69, Mo61–C70 and 2 more formed"}, {"state": "the saddle", "is": "a saddle", "energy_eV": -2.71, "lengths_Å": {"C65–H74": 1.46, "H74–Mo52": 2.02, "C65–Mo64": 2.45}, "imaginary_wavenumber_per_cm": 832, "bonded_neighbours_Å": {"Mo52": "H74 2.02, 10 Mo at 2.65 to 3.17", "Mo64": "H74 2.00, N66 2.27, C65 2.45, 10 Mo at 2.74 to 3.22", "C65": "H75 1.09, H76 1.09, N66 1.43, Mo64 2.45", "H74": "Mo64 2.00, Mo52 2.02, Mo63 2.05"}, "bader_charges_e": {"Mo52": 0.04, "Mo64": 0.28, "C65": 0.18, "H74": -0.21, "sum over the atoms from the gas": -1.35}, "work_function_eV": 3.36, "dipole_e_Å": 0.91, "other_bonds_since_the_reactants": "Mo49–C72, Mo49–C73, Mo50–C70, Mo50–C71, Mo50–C72, Mo61–C68, Mo61–C69, Mo61–C70 and 3 more formed"}, {"state": "the path's end", "is": "a minimum", "energy_eV": -4.28, "lengths_Å": {"C65–H74": 3.27, "H74–Mo52": 3.6, "C65–Mo64": 2.28}, "bonded_neighbours_Å": {"Mo52": "C65 2.43, 10 Mo at 2.64 to 3.17", "Mo64": "N66 2.21, C65 2.28, 10 Mo at 2.72 to 3.17", "C65": "H75 1.09, H76 1.11, N66 1.46, Mo64 2.28, Mo52 2.43", "H74": "Mo63 1.91, Mo51 2.03, Mo62 2.06"}, "bader_charges_e": {"Mo52": 0.12, "Mo64": 0.33, "C65": -0.07, "H74": -0.5, "sum over the atoms from the gas": -1.91}, "work_function_eV": 3.49, "dipole_e_Å": 0.82, "other_bonds_since_the_reactants": "Mo49–C68, Mo49–C72, Mo49–C73, Mo50–C71, Mo50–C72, Mo51–H74, Mo52–C65, Mo61–C68 and 6 more formed"}], "vibrations_at_its_top": {"method": "r²SCAN+rVV10, harmonic, with imaginary wavenumbers written as negative", "moving_atoms": "C8H11MoN", "zero_point_energy_less_the_reactants_eV": -0.28, "wavenumbers_per_cm": [3174, 3158, 3147, 3141, 3128, 3110, 3097, 3053, 2996, 2866, 1494, 1468, 1459, 1430, 1424, 1392, 1377, 1357, 1326, 1307, 1271, 1253, 1192, 1143, 1134, 1119, 1085, 1072, 1052, 1005, 978, 939, 925, 888, 873, 856, 731, 694, 693, 649, 632, 592, 555, 525, 516, 491, 466, 452, 410, 353, 310, 277, 254, 230, 220, 197, 172, 152, 136, 121, 93, 60, -841]}, "positions_Å": {"the saddle": "Mo49 3.69 5.17 12.70; Mo50 2.73 7.69 12.68; Mo52 4.57 2.52 12.60; Mo61 0.91 5.17 12.62; Mo62 -0.05 7.74 12.59; Mo63 2.72 -0.05 12.54; Mo64 1.83 2.59 12.79; C65 3.01 2.36 14.93; N66 1.85 3.21 14.97; C67 0.80 2.80 15.92; C68 2.06 4.62 14.78; C69 0.90 5.46 14.80; C70 1.11 6.89 14.56; C71 2.40 7.49 14.86; C72 3.53 6.63 14.86; C73 3.40 5.19 14.88; H74 3.23 1.52 13.75; H75 2.86 1.47 15.53; H76 3.97 2.83 15.16; H77 1.04 3.16 16.93; H78 0.74 1.71 15.91; H79 -0.16 3.19 15.60; H80 -0.01 5.16 15.30; H81 0.24 7.52 14.82; H82 2.46 8.47 15.32; H83 4.48 7.03 15.22; H84 4.17 4.64 15.42", "the path's end": "Mo49 3.69 5.14 12.68; Mo50 2.76 7.65 12.69; Mo51 5.49 -0.04 12.59; Mo52 4.56 2.51 12.60; Mo61 0.91 5.16 12.63; Mo62 -0.05 7.71 12.62; Mo63 2.72 -0.01 12.61; Mo64 1.83 2.57 12.69; C65 3.12 2.18 14.53; N66 1.99 3.03 14.85; C67 1.09 2.55 15.90; C68 2.14 4.46 14.71; C69 0.95 5.27 14.81; C70 1.10 6.70 14.62; C71 2.38 7.35 14.86; C72 3.54 6.51 14.86; C73 3.46 5.07 14.86; H74 4.02 -0.86 13.71; H75 3.00 1.22 15.04; H76 4.11 2.58 14.84; H77 1.47 2.83 16.89; H78 1.02 1.46 15.82; H79 0.08 2.95 15.76; H80 0.05 4.89 15.28; H81 0.22 7.29 14.92; H82 2.42 8.32 15.35; H83 4.48 6.94 15.22; H84 4.23 4.52 15.38"}}], "rates": {"about": "Rates are by transition-state theory, from each named method's energies on r²SCAN+rVV10's structures, with a value for each temperature. The spread is the range of the methods' logarithms. rev-vdW-DF2 and optB88-vdW are close kin, so their agreement shows little. Gases are ideal, with their translation, rigid rotation, symmetry number and spin. Calculated vibrations are r²SCAN+rVV10's harmonic ones, of the whole molecule and of the surface's light atoms that it engages. A small imaginary one counts as real, and any under 50 cm⁻¹ is raised to that. Every site is taken to cover 0.2 nm², to match the calculated one, to ignore its neighbours and to trap each molecule that strikes it while it's empty. Desorption follows from that by detailed balance. “At once” marks a constant over kT/h, about 10¹³ s⁻¹, where this theory fails and no spread is given. A reaction's rate is how fast an unreacted site is converted for good, if that were its only reaction. A product can fall back until its by-product leaves, or until a further step uses it up, which is assumed to take a second. Only the time that a site spends unreacted is counted, so a rate can exceed that step's. An H atom that splits off an arriving molecule on a metal is assumed not to return. The rate includes the wait for a molecule, so it can't exceed the collisions, and methods that all reach that limit may still differ on the barrier. Tunnelling, other conformers and a weakly bound molecule's free gliding are left out, so the spread isn't the whole error. These are single steps on an ideal face, and not rates of growth.", "celsius": [150, 250, 350, 450], "gas_pressure_Pa": 10, "log10_collisions_with_a_site_per_second": [4.4, 4.3, 4.3, 4.3], "the_whole_molecule": {"vibrations": "calculated", "entropy_of_adsorption_J_per_mol_K_at_250_C_and_1_bar": -231, "desorption": {"log10_prefactor_per_second_at_250_C": 20.2, "arrhenius_activation_energy_eV_at_250_C": {"r²SCAN+rVV10": 3.6, "rev-vdW-DF2": 3.25, "optB88-vdW": 3.06}, "log10_rate_constant_per_second": {"r²SCAN+rVV10": [-22.7, -14.5, -9.0, -5.0], "rev-vdW-DF2": [-18.6, -11.1, -6.1, -2.5], "optB88-vdW": [-16.3, -9.3, -4.6, -1.2], "spread": [6.4, 5.2, 4.4, 3.8]}}, "log10_share_of_sites_taken_if_it_did_not_react": {"r²SCAN+rVV10": [0.0, 0.0, 0.0, 0.0], "rev-vdW-DF2": [0.0, 0.0, 0.0, 0.0], "optB88-vdW": [0.0, 0.0, 0.0, 0.0], "spread": [0.0, 0.0, 0.0, 0.0]}}, "reactions": [{"equation": "PhNMe₂ → C₈H₁₀N* + H*, by C–H scission", "vibrations": "calculated", "over_its_transition_state_from_the_bound_molecule": {"log10_prefactor_per_second_at_250_C": 13.4, "arrhenius_activation_energy_eV_at_250_C": {"r²SCAN+rVV10": 0.71, "rev-vdW-DF2": 0.72, "optB88-vdW": 0.84}, "log10_rate_constant_per_second": {"r²SCAN+rVV10": [5.0, 6.6, 7.7, 8.5], "rev-vdW-DF2": [4.9, 6.5, 7.6, 8.4], "optB88-vdW": [3.4, 5.3, 6.6, 7.6], "spread": [1.6, 1.3, 1.1, 0.9]}}, "log10_reverse_rate_constant_per_second": {"r²SCAN+rVV10": [-5.4, -1.8, 0.7, 2.5], "rev-vdW-DF2": [-4.3, -0.9, 1.4, 3.1], "optB88-vdW": [-4.3, -0.9, 1.4, 3.1], "spread": [1.1, 0.9, 0.7, 0.6]}, "log10_chance_that_a_colliding_molecule_reacts_before_it_leaves": {"r²SCAN+rVV10": [0.0, 0.0, 0.0, 0.0], "rev-vdW-DF2": [0.0, 0.0, 0.0, 0.0], "optB88-vdW": [0.0, 0.0, 0.0, 0.0], "spread": [0.0, 0.0, 0.0, 0.0]}, "log10_rate_per_site_per_second": {"r²SCAN+rVV10": [4.3, 4.3, 4.3, 4.3], "rev-vdW-DF2": [4.2, 4.3, 4.3, 4.3], "optB88-vdW": [3.4, 4.3, 4.3, 4.3], "spread": [0.9, 0.0, 0.0, 0.0]}}]}, "run_times": ["placing of the adsorbate's starts, by geometry alone: 4 s on 4 vCPUs (Intel Xeon).", "relaxations with a learned potential, and not DFT, 2 runs (84 atoms): 1 to 24 s each on one shared H100.", "anneals by molecular dynamics, and relaxations with a learned potential, and not DFT, 2 runs (84 atoms): 29 to 55 s each on one shared H100.", "search for poses with the learned potential PET-MAD-S 1.6.0 and D3 (84 atoms): 637 s on 16 vCPUs (Intel Xeon).", "r²SCAN+rVV10 relaxation, with the learned potential PET-MAD choosing the steps, 7 runs (64 to 84 atoms): 118 to 719 s each on 16 vCPUs (AMD EPYC, Intel Xeon).", "r²SCAN+rVV10 single point, with a search for lower electronic states, 5 runs (64 to 84 atoms): 619 to 1,019 s each on 16 vCPUs (AMD EPYC).", "r²SCAN+rVV10 relaxation of a molecule in the DFT code, with the learned potential PET-MAD choosing the steps (20 atoms): 29 s on 8 vCPUs (AMD EPYC).", "r²SCAN+rVV10 single point of a molecule in the DFT code, with a search for lower electronic states (20 atoms): 43 s on 8 vCPUs (AMD EPYC).", "search for the step's paths with the learned potential PET-MAD and D3(BJ) (84 atoms): 1,431 s on 32 vCPUs (Intel Xeon).", "r²SCAN+rVV10 search for saddles and their ends in the DFT code, with the learned potential PET-MAD choosing the steps (84 atoms): 9,090 s on 32 vCPUs (Intel Xeon).", "rev-vdW-DF2 single point of a molecule in the DFT code, with a search for lower electronic states (20 atoms): 22 s on 8 vCPUs (AMD EPYC).", "optB88-vdW single point of a molecule in the DFT code, with a search for lower electronic states (20 atoms): 23 s on 8 vCPUs (AMD EPYC).", "RPBE single point of a molecule in the DFT code, with a search for lower electronic states (20 atoms): 14 s on 8 vCPUs (AMD EPYC).", "rev-vdW-DF2 single point, with a search for lower electronic states, 2 runs (64 to 84 atoms): 342 to 821 s each on 16 vCPUs (AMD EPYC, Intel Xeon).", "optB88-vdW single point, with a search for lower electronic states, 2 runs (64 to 84 atoms): 237 to 447 s each on 16 vCPUs (AMD EPYC, Intel Xeon).", "RPBE single point, with a search for lower electronic states, 2 runs (64 to 84 atoms): 231 to 1,112 s each on 16 vCPUs (AMD EPYC, Intel Xeon).", "rev-vdW-DF2 single points on 3 structures in the DFT code, with a search for lower electronic states (84 atoms): 917 s on 16 vCPUs (AMD EPYC).", "optB88-vdW single points on 3 structures in the DFT code, with a search for lower electronic states (84 atoms): 1,119 s on 16 vCPUs (AMD EPYC).", "RPBE single points on 3 structures in the DFT code, with a search for lower electronic states (84 atoms): 928 s on 16 vCPUs (AMD EPYC).", "r²SCAN+rVV10 force constants by finite differences in the DFT code, 14 runs (64 to 84 atoms): 397 to 4,820 s each on 16 vCPUs (AMD EPYC, Intel Xeon).", "r²SCAN+rVV10 force constants by finite differences in the DFT code (20 atoms): 574 s on 8 vCPUs (AMD EPYC)."]}